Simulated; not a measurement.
{"formula": "NaCa2LaO4", "space_group": "P2/m", "property": "spin–orbit splittings at the band edges", "method": {"name": "r²SCAN with spin–orbit coupling", "program": "dft", "known_error": "In our tests on 11 semiconductors with no atom heavier than tellurium, r²SCAN's split-off energies were typically 5% under the measured ones (in Carrier and Wei, arXiv:cond-mat/0403409), while its gaps are usually too narrow, and its spin splittings have had only one test against measurement (Sakano et al., arXiv:1205.3005)."}, "notes": ["The bands, and so the gap, were made self-consistent with spin–orbit coupling, with no atom moved.", "The crystal has an inversion, which with time reversal keeps every level twofold, so no band's spins are split.", "Coordinates of k are in the reciprocal axes of the conventional cell.", "The remaining notes are on the crystal's structure and ground state.", "The gap in r²SCAN is typically 20 to 30% too narrow, by our tests."], "values": {"r²SCAN_gap_without_the_coupling_eV": 3.22, "r²SCAN_gap_with_the_coupling_eV": 3.21, "valence_top_at": "zone-boundary point k = (0.5, 0.5, −0.5)", "conduction_bottom_at": "Γ", "valence_spin_splitting_meV": 0, "valence_spin_splitting_coefficient_α_eV_Å": 0, "conduction_spin_splitting_meV": 0, "conduction_spin_splitting_coefficient_α_eV_Å": 0}, "structure": {"cell": {"a": 5.864, "b": 3.517, "c": 5.993, "beta": 107.93}, "sites": [["Na", "1a", 0, 0, 0], ["Ca", "1f", 0, 0.5, 0.5], ["Ca", "1g", 0.5, 0, 0.5], ["La", "1e", 0.5, 0.5, 0], ["O", "2m", 0.2536, 0, 0.7449], ["O", "2n", 0.2695, 0.5, 0.2673]], "relaxed_in": "r²SCAN", "starting_structure": "a calculated one from the Alexandria database"}, "ground_state": {"method": "r²SCAN", "program": "dft", "energy_above_hull_meV_per_atom": 51, "magnetic_order": "none"}, "notes_on_the_results": {"notes": ["Without the coupling, neither edge is a threefold level that lies clear of the other bands, so no split-off energy is given."]}, "run_times": {"this_property": ["r²SCAN+SOC single point with band energies (8 atoms, 80 k-points, with a search for the band edges over many further k-points): 16 s on 16 vCPUs (Intel Xeon)."]}}